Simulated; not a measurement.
{"formula": "GdMn2O5", "space_group": "Pbam", "property": "orbital make-up of the electronic states", "method": {"name": "r²SCAN+U (U = 1.7 eV on Mn), with Löwdin's projections of the states", "program": "our DFT code", "known_error": "In our tests on eleven compounds of Cr to Ni, VASP's U, which acts on other orbitals than our DFT code's, gave the d states 1 to 9 points more of the valence edge, in one made the lowest empty state another band's, and moved the d states' centre up by up to 0.4 eV and the anion's p down by up to 0.6 in the five where those were compared, while another choice of orbitals often changes a share by 10 to 60% of itself."}, "notes": ["Our DFT code projects the states on free atoms' orbitals, made orthogonal by Löwdin's method, and our own script averages over energy, so counts and shares are approximate.", "A shell's centre is the mean energy of the middle 80% of its filled states, over all its element's atoms, and its marks are the means around their 10% and 90% points. Its count includes its share of the bonds, so a formally empty shell has one too.", "What a shell has below the lowest energy that is counted, as in the 2s bands of N, O and F, is left out, so its count can be short.", "r²SCAN puts Gd's filled 4f states about 3 eV too high, and its empty ones too low.", "Energies are from the valence-band top, and states are counted down to −12 eV. A shell may have gaps between its marks, so its centre is a mean and needn't be a level. Weight in a distant band can pull a mark far out, and the centre too.", "The U lowers the filled states of the shell that it acts on and raises the empty ones, so these figures depend on its size.", "The shares of the highest filled and the lowest empty state are means over any states that are degenerate with them. Those within 0.3 eV can differ, since a flatter band nearby can outweigh that state.", "The rest of the states lies in shells that aren't named, such as most elements' outer s, or in no orbital, as between the atoms. Most metals' empty p shells aren't projected on, so their neighbours' counts and shares take in part of that weight.", "The d shell of Gd is wide enough to take in part of the neighbours' states, so its weight in the filled states can be too high.", "These states are calculated without spin–orbit coupling, which would split Gd 4f.", "The remaining notes are on the crystal's structure and ground state.", "In our tests on oxides, the gap in r²SCAN with a U missed measured ones by 0.5 eV on average, and was about as often too wide as too narrow.", "r²SCAN+U can choose the wrong magnetic order, or give one to a crystal that really has none."], "caution": "The crystal's structure or ground state is in some doubt; see the notes after the results.", "values": {"filled_shells": {"Gd 5d": {"electrons_per_atom": 1.1, "centre_eV": -3.5, "lower_mark_eV": -5.5, "upper_mark_eV": -1.5}, "Gd 4f": {"electrons_per_atom": 7.1, "centre_eV": -2.88, "lower_mark_eV": -3.3, "upper_mark_eV": -2.3}, "Mn 3d": {"electrons_per_atom": 4.8, "centre_eV": -3.75, "lower_mark_eV": -5.8, "upper_mark_eV": -1.0}, "O 2p": {"electrons_per_atom": 5.0, "centre_eV": -3.07, "lower_mark_eV": -5.4, "upper_mark_eV": -1.0}}, "shares_within_0.3_eV_of_the_valence_band_top_percent": {"O 2p": 57, "Mn 3d": 37, "the rest": 5}, "shares_within_0.3_eV_of_the_conduction_band_bottom_percent": {"Mn 3d": 56, "O 2p": 33, "Gd 5d": 3, "Gd 4f": 1, "the rest": 8}, "shares_of_the_highest_filled_state_percent": {"O 2p": 58, "Mn 3d": 37, "the rest": 4}, "shares_of_the_lowest_empty_state_percent": {"Mn 3d": 59, "O 2p": 28, "Gd 5d": 3, "Gd 4f": 1, "the rest": 9}}, "structure": {"cell": {"a": 7.352, "b": 8.552, "c": 5.701}, "sites": [["Gd", "4g", 0.1388, 0.3281, 0], ["Mn", "4e", 0, 0, 0.2558], ["Mn", "4h", 0.0881, 0.6501, 0.5], ["O", "4f", 0, 0.5, 0.2741], ["O", "4g", 0.1605, 0.0542, 0], ["O", "4h", 0.1513, 0.0657, 0.5], ["O", "8i", 0.1029, 0.7943, 0.2454]], "relaxed_in": "r²SCAN+U (U = 1.7 eV on Mn)", "starting_structure": "a measured one from the Crystallography Open Database"}, "ground_state": {"method": "r²SCAN+U", "program": "our DFT code", "energy_above_hull_meV_per_atom": 0, "magnetic_order": "antiferromagnetic"}, "notes_on_the_results": {"notes": ["The remaining notes are on the crystal's structure and ground state.", "The electrons with a U may settle in several states, and this is the lowest that a search found in this cell."]}, "run_times": {"this_property": ["Our DFT code, r²SCAN+U single point with density of states (64 atoms, 60 k-points, 320-point k-mesh for the density of states, spin-polarised): 48 min on 16 vCPUs (Intel Xeon)."]}}